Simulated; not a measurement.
{"formula": "MgCdS2", "space_group": "I4_1/amd", "property": "lattice thermal conductivity", "of": {"temperature_K": 300}, "method": {"name": "the phonons' Boltzmann equation with three-phonon, four-phonon and isotope scattering, and wave-like tunnelling between branches, on forces from r²SCAN", "program": "The DFT code, phono3py 4.13 and FourPhonon 1.3, with our own scripts for the force constants", "known_error": "In our test of r²SCAN near 300 K on 7 crystals with such strongly damped phonons, it was typically a factor of 1.4 from the measured value, and mostly too low."}, "notes": ["Mg and Cd are ordered here on sites with like surroundings, over which a real sample may mix them at random. The conductivity is the ordered model's. Scattering by disorder is left out, so the disordered alloy's may be several times lower, above all where it mixes unlike masses.", "The conductivity is a mean over directions, for the perfect lattice as it is at 0 K, whether or not that survives to this temperature.", "The force constants were fitted to the forces in 90 randomly displaced supercells, with Born charges found by perturbation theory with r²SCAN.", "The strongest bonds set the cubic forces' share, which says little of a loosely held atom.", "The carriers' medians are weighted by the heat that each mode carries, and that of the free path needn't be the product of the other two. These medians follow whichever modes still carry the heat, so more scattering can raise them.", "Branches are counted from the lowest at each wavevector.", "The phonons' mesh has 1,210 wavevectors, and a listed mode's share of the heat is that of all its equivalent wavevectors together. The modes nearest Γ also stand for the longer waves that the mesh misses, so their shares, and those of the lowest frequencies, depend on the mesh. The four-phonon rates are sampled at random, so the lifetime and share of a mode that is scattered mostly that way can be far off.", "Tunnelling between branches is in the conductivity, and is left out of the shares of the heat and of the medians.", "Wavevectors q are in the reciprocal axes of the conventional cell.", "The remaining notes are on the crystal's structure and ground state.", "The gap in r²SCAN is typically 20 to 30% too narrow, by our tests."], "caution": "Some of these results are doubtful; see the notes after them.", "values": {"conductivity_W_per_m_K": 3.6, "conductivity_by_axis_W_per_m_K": {"a": 3.9, "b": 3.9, "c": 3.1}, "isotopically_pure_conductivity_W_per_m_K": 3.6, "conductivity_in_100_nm_grains_W_per_m_K": 2.0, "conductivity_by_axis_within_one_100_nm_grain_W_per_m_K": {"a": 2.3, "b": 2.3, "c": 1.6}, "frequency_below_which_heat_is_carried_in_100_nm_grains_cm-1": {"50%": 74, "90%": 210}, "percent_of_heat_by_the_lowest_three_branches_in_100_nm_grains": 52, "lattice_thermal_diffusivity_mm2_per_s": 1.8, "isochoric_heat_capacity_MJ_per_m3_K": 2.02, "heat_carriers": {"median_free_path_nm": 81, "median_speed_km_per_s": 2.9, "median_lifetime_ps": 30, "percent_of_heat_capacity_that_carries_half_the_heat": 0.15}, "frequency_below_which_heat_is_carried_cm-1": {"50%": 32, "90%": 167}, "percent_of_heat_by_frequency_cm-1": {"0 to 25": 40, "25 to 50": 25, "50 to 75": 11, "75 to 100": 6, "100 to 125": 3, "125 to 150": 3, "150 to 175": 3, "175 to 200": 3, "200 to 225": 2, "over 225": 4}, "percent_of_heat_by_branch": {"1": 34, "2": 30, "3": 11, "4": 2, "5": 3, "6": 3, "7 to 24": 16}, "modes_that_carry_the_most_heat": [{"branch": 2, "at": "q = (1/11, 0, 0)", "equivalent_wavevectors": 4, "frequency_cm-1": 18, "speed_km_per_s": 3.0, "lifetime_ps": 310, "percent_of_heat": 13.9}, {"branch": 1, "at": "q = (1/11, 0, 0)", "equivalent_wavevectors": 4, "frequency_cm-1": 18, "speed_km_per_s": 3.0, "lifetime_ps": 230, "percent_of_heat": 10.4}, {"branch": 1, "at": "q = (1/11, 0, 1/5)", "equivalent_wavevectors": 8, "frequency_cm-1": 26, "speed_km_per_s": 2.9, "lifetime_ps": 95, "percent_of_heat": 7.4}, {"branch": 1, "at": "q = (0, 0, 1/5)", "equivalent_wavevectors": 2, "frequency_cm-1": 19, "speed_km_per_s": 3.0, "lifetime_ps": 240, "percent_of_heat": 5.9}, {"branch": 2, "at": "q = (0, 0, 1/5)", "equivalent_wavevectors": 2, "frequency_cm-1": 19, "speed_km_per_s": 3.0, "lifetime_ps": 240, "percent_of_heat": 5.9}, {"branch": 2, "at": "q = (1/11, 1/11, 0)", "equivalent_wavevectors": 4, "frequency_cm-1": 25, "speed_km_per_s": 2.9, "lifetime_ps": 88, "percent_of_heat": 3.3}, {"branch": 3, "at": "q = (1/11, 0, 1/5)", "equivalent_wavevectors": 8, "frequency_cm-1": 46, "speed_km_per_s": 5.0, "lifetime_ps": 11, "percent_of_heat": 2.5}, {"branch": 3, "at": "q = (1/11, 1/11, 1/5)", "equivalent_wavevectors": 8, "frequency_cm-1": 55, "speed_km_per_s": 4.7, "lifetime_ps": 12, "percent_of_heat": 2.0}], "heat_capacity_weighted_anharmonic_linewidth_percent_of_frequency": 5.4, "cubic_forces_at_classical_thermal_displacements_percent_of_harmonic": 21, "four_phonon_percent_of_heat_carrying_phonons_scattering": 15, "tunnelling_percent_of_conductivity": 13}, "structure": {"origin_choice": 2, "cell": {"a": 5.338, "c": 10.713}, "sites": [["Mg", "4a", 0, 0.75, 0.125], ["Cd", "4b", 0, 0.25, 0.375], ["S", "8e", 0, 0.25, 0.1173]], "relaxed_in": "r²SCAN", "starting_structure": "a calculated one from the Alexandria database"}, "ground_state": {"method": "r²SCAN", "program": "dft", "energy_above_hull_meV_per_atom": 61, "magnetic_order": "none"}, "notes_on_the_results": {"notes": ["The conductivity would be 18% higher without four-phonon scattering, and unchanged in the relaxation-time approximation.", "Our own correction for the longest sound waves, which phono3py's mesh samples poorly, gives 19% of the conductivity.", "The grains' walls are taken to scatter every phonon. The conductivity in grains includes 0.46 W/(m K) of tunnelling, which was calculated again with the walls' scattering added to the modes' widths. The values by axis within one grain include tunnelling.", "Tunnelling isn't calculated again for the mean values without four-phonon scattering and with one isotope of each element, but is held at 0.46 W/(m K).", "By the fitted force constants, the lowest optical mode at Γ is 68 cm⁻¹, moving the atoms mostly perpendicular to c, with 88% of its kinetic energy on Cd; and the lowest mode of the waves that double the cell, at the zone-boundary point q = (0, 0, 1), is 56 cm⁻¹, moving the atoms mostly perpendicular to c, with 89% of its kinetic energy on Cd and 11% on S. A mode can be low because its atoms are heavy, so these shares needn't show which atom is held most loosely.", "At 300 K its phonons are strongly damped. Heat then also shifts their frequencies, which is left out, and can change the value by a third or more.", "A separate calculation of its harmonic spectrum, by frozen waves, found no imaginary mode at its own wavevectors.", "The remaining notes are on the crystal's structure and ground state.", "Another structure of this formula, one built by analogy in space group P-4m2, lies 43 meV per atom below the crystal."]}, "run_times": {"this_property": ["Drawing of randomly displaced supercells: 1 s on 4 vCPUs (AMD EPYC).", "r²SCAN single point, 56 runs: from 6 s (40 atoms, 9 k-points) to 17 s (40 atoms, 12 k-points) on 16 vCPUs, summing to 9.7 min.", "r²SCAN single point, 38 runs: from 9 s (24 atoms, 18 k-points) to 27 s (32 atoms, 12 k-points) on 4 vCPUs, summing to 11 min.", "r²SCAN DFPT permittivity and Born charges with their ground state (8 atoms, 5×5×5 k-mesh, further k-points of its own for the field's response): 21 s on 16 vCPUs (Intel Xeon).", "phono3py and FourPhonon, phonon Boltzmann transport with three-phonon scattering and randomly sampled four-phonon processes, after a fit of force constants to given forces (8 atoms, 1,210 three-phonon q-points): 3.5 min on 16 vCPUs (AMD EPYC).", "Together these used 4.4 vCPU-hours."]}}